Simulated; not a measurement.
{"formula": "BaMg2Sn2", "space_group": "P4/nmm", "property": "Seebeck coefficient against doping and temperature", "of": {"carriers": "electrons"}, "method": {"name": "Boltzmann equation at a constant relaxation time, on HSE06's bands with spin–orbit coupling, as our own script fitted them to its levels and r²SCAN's", "program": "The DFT code and BoltzTraP2 26.3.1", "known_error": "In our tests on five undoped semimetals at 300 K, it had the wrong sign in two, and missed the measured coefficients by 8 to 79 μV/K, while it gave another, Fe₂VAl, a false gap of about 1 eV. In later tests with the DFT code on ScAs and WSi₂, whose bands overlap by over 1 eV, it had the right signs, and missed their small coefficients by up to 7 μV/K. Our only test on a doped crystal whose bands overlap by over 0.1 eV in r²SCAN was Cu₃SbSe₄, which is really a semiconductor, and there it missed measured coefficients by up to 370 μV/K. Our checks add no k-points between the lines that a note describes, so a value can occasionally be off by several times what they show, above all where many bands cross near an edge, as in a supercell."}, "notes": ["Each mass is that of one parabolic band with as many electrons and the same conductivity or Seebeck coefficient. Those are of the electrons alone, and count the undoped crystal's own among them. The Seebeck mass is null where no such band was found.", "While one sign of carrier conducts, the coefficient depends on how the relaxation time changes with energy, and not on its length. The second set of values has scattering in proportion to the density of states, which in doped crystals missed measurements by more, nearly always falling short, and sometimes had the wrong sign. Among undoped semimetals it had the measured sign in CoSi, NbP, NbAs, TaAs and ScAs, but on r²SCAN's bands not in Fe₂VAl.", "Doping only moves the Fermi level in the static crystal's bands, which is crude at 10²¹ per cm³. Phonon drag and polarons are left out, and whether the crystal can be so doped or so heated isn't calculated."], "caution": "Some of these results are doubtful; see the notes after them.", "values": {"net_doping_per_cm3": [1e+18, 1e+19, 1e+20, 1e+21], "seebeck_coefficient_microvolt_per_K": {"300 K": [3, 3, 2, -2], "600 K": [3, 3, 3, -2], "900 K": [-2, -2, -1, -1]}, "seebeck_coefficient_with_scattering_by_density_of_states_microvolt_per_K": {"300 K": [5, 6, 10, -10], "600 K": [4, 4, 7, -3], "900 K": [-2, -1, 1, 6]}, "seebeck_coefficient_by_axis_microvolt_per_K": {"a": {"300 K": [3, 3, 2, -2], "600 K": [3, 3, 3, -2], "900 K": [-2, -2, -1, 0]}, "c": {"300 K": [10, 9, 4, 13], "600 K": [21, 21, 16, 1], "900 K": [28, 27, 23, -28]}}, "conductivity_over_relaxation_time_1e18_per_ohm_m_s": {"300 K": [200, 200, 200, 190], "600 K": [200, 200, 200, 190], "900 K": [200, 200, 200, 190]}, "conductivity_over_relaxation_time_by_axis_1e18_per_ohm_m_s": {"a": {"300 K": [290, 290, 290, 280], "600 K": [290, 290, 290, 290], "900 K": [290, 290, 290, 290]}, "c": {"300 K": [6.0, 6.0, 5.9, 6.3], "600 K": [6.6, 6.5, 6.4, 6.2], "900 K": [7.1, 7.1, 6.9, 6.7]}}, "undoped_seebeck_coefficient_microvolt_per_K": {"300 K": 3, "600 K": 3, "900 K": -2}, "undoped_seebeck_coefficient_with_scattering_by_density_of_states_microvolt_per_K": {"300 K": 5, "600 K": 4, "900 K": -2}, "undoped_seebeck_coefficient_by_axis_microvolt_per_K": {"a": {"300 K": 3, "600 K": 3, "900 K": -2}, "c": {"300 K": 10, "600 K": 21, "900 K": 28}}, "undoped_conductivity_over_relaxation_time_1e18_per_ohm_m_s": {"300 K": 200, "600 K": 200, "900 K": 200}, "undoped_conductivity_over_relaxation_time_by_axis_1e18_per_ohm_m_s": {"a": {"300 K": 290, "600 K": 290, "900 K": 290}, "c": {"300 K": 6.0, "600 K": 6.6, "900 K": 7.1}}, "undoped_carriers_of_each_sign_per_cm3": {"300 K": 6.1e+20, "600 K": 6.1e+20, "900 K": 6.4e+20}, "fermi_level_above_the_conduction_band_bottom_eV": {"300 K": [0.35, 0.35, 0.37, 0.53], "600 K": [0.35, 0.35, 0.37, 0.54], "900 K": [0.35, 0.35, 0.37, 0.53]}, "conductivity_mass_in_electron_masses": {"300 K": [0.1, 0.1, 0.11, 0.16], "600 K": [0.1, 0.11, 0.11, 0.17], "900 K": [0.11, 0.11, 0.12, 0.18]}, "seebeck_mass_in_electron_masses": {"300 K": [null, null, null, 0.24], "600 K": [0.12, 0.12, 0.12, 0.18], "900 K": [0.2, 0.2, 0.19, 0.15]}, "highest_power_factor_over_relaxation_time_1e10_W_per_m_K2_s": {"300 K": null, "600 K": 0.075, "900 K": 0.076}, "doping_at_that_power_factor_per_cm3": {"300 K": null, "600 K": 1e+21, "900 K": 1e+17}, "seebeck_coefficient_at_that_power_factor_microvolt_per_K": {"300 K": null, "600 K": -2, "900 K": -2}, "overlap_of_these_bands_eV": 0.56}, "structure": {"origin_choice": 2, "cell": {"a": 4.918, "c": 24.321}, "sites": [["Ba", "2c", 0.25, 0.25, 0.1287], ["Ba", "2c", 0.25, 0.25, 0.6205], ["Mg", "2a", 0.75, 0.25, 0], ["Mg", "2c", 0.25, 0.25, 0.4342], ["Mg", "4f", 0.75, 0.25, 0.2519], ["Sn", "2b", 0.75, 0.25, 0.5], ["Sn", "2c", 0.25, 0.25, 0.3179], ["Sn", "2c", 0.25, 0.25, 0.8151], ["Sn", "2c", 0.25, 0.25, 0.9341]], "relaxed_in": "r²SCAN", "starting_structure": "a calculated one from the Materials Project"}, "ground_state": {"method": "r²SCAN", "program": "dft", "energy_above_hull_meV_per_atom": 0, "magnetic_order": "none"}, "notes_on_the_results": {"notes": ["The bands are r²SCAN's, corrected by a fit to HSE06's own levels at 60 k-points. Near the edges the fit misses a point that is left out of it by about 21 meV, on average.", "The bands have an overlap of 0.56 eV, against an overlap of 0.57 eV in r²SCAN with spin–orbit coupling. A narrow gap or an overlap can change much with the method, and these results with it.", "The sums count the calculated bands' states within 1.2 eV of the band edges, with BoltzTraP2's limit on the Fermi function's argument (fd._FD_XMAX) set to 60. For the second set, our script finds the mean squared velocity at each energy in bins of 0.005 meV, on up to eight randomly shifted k-meshes.", "BoltzTraP2 interpolated the bands from 1,764 k-points that symmetry leaves distinct, and misses further points near the edges by about 6 meV. The crystal's lattice planes lie up to 24.3 Å apart, so each k-point near a band edge was put on a line of 16 across the zone, at right angles to those planes. As a check, the sums were repeated with lines of half as many, and with a Fourier series that is smoother from one line to the next, and on a coarser mesh of the interpolated bands, each time with other random shifts. That changes the given tables of Seebeck coefficients and conductivities by 5% or less, with a coefficient's size taken as at least 86 μV/K and at most 500. Any that it changes by over 5%, or doesn't give, is null, as is an axis's coefficient wherever its conductivity is. So is any mass or power factor that rests on one, or itself changes by over 10%, or whose best doping isn't settled.", "If the real crystal has a gap, even HSE06 may leave it too narrow or closed, since the structure was relaxed without one, which can move the bonds that set it.", "The undoped crystal's own electrons and holes change the coefficient by 10 μV/K or more up to 10²⁰ per cm³ at 300 K, up to 10²⁰ at 600 K and up to 10²¹ at 900 K, and the second set's often at heavier doping and lower temperature too. Those values, of which some even have their sign reversed, hang on the overlap, and on giving electrons and holes the same relaxation time.", "The undoped values hang on the overlap, and the coefficient above all on the assumption that electrons and holes have the same relaxation time.", "The values without an axis are for grains of all orientations side by side. It can conduct under 5% as well along c as it does at best, so the coefficient there is of little use, and a few carriers of the other sign can set it.", "The highest power factor is sought among the dopings of 10¹⁷ to 10²¹ per cm³ that give the coefficient the carriers' own sign, and leave the Fermi level within 0.5 eV of the overlap. At 600 and 900 K it is still rising at one of those limits. At 600 and 900 K its coefficient is under 100 μV/K in size, so the carriers' own conduction of heat would leave a poor thermoelectric."]}, "run_times": {"this_property": ["r²SCAN+SOC single point with band energies, 15 runs (20 atoms, 98 k-points): from 29 s (bands at 6 k-points) to 1.8 min (bands at 65 k-points) on 16 vCPUs, summing to 18 min.", "Gaussian-process model of a hybrid's correction to the bands, 5 runs: 2 to 3 s each on 4 vCPUs (AMD EPYC), summing to 12 s.", "HSE06+SOC single point with band energies, 9 runs (20 atoms, 16 k-points, bands at 6 k-points, light settings): 3.2 to 4.3 min each on 16 vCPUs (AMD EPYC), summing to 34 min.", "r²SCAN+SOC single point with band energies, 19 runs (20 atoms, 98 k-points): from 75 s to 11 min (both of those: bands at 63 k-points) on 16 vCPUs (Intel Xeon), summing to 79 min.", "BoltzTraP2, band interpolation and Boltzmann transport, 4 runs (20 atoms, 18 bands): from 17 s (942 irreducible k-points) to 90 s (1,764 irreducible k-points) on 4 vCPUs (AMD EPYC), summing to 4.3 min.", "Together these used 35 vCPU-hours."]}}